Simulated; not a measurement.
{"formula": "RbTl2I3", "space_group": "I4/mmm", "property": "electric field gradients and quadrupole couplings", "method": {"name": "r²SCAN+rVV10", "program": "dft", "known_error": "In our tests on 74 crystals, 83 quadrupole couplings of various elements lay typically 10% from the measured ones, and within 25% four times in five, though small ones can be far off."}, "notes": ["The gradients are for atoms at rest. Vzz is the tensor's principal value of largest size. A coupling is the size of eQVzz/h, for the isotope's tabulated quadrupole moment Q (Stone, IAEA, INDC(NDS)-0833, 2021). A site's number counts its element's sites in the structure's order.", "Spin–orbit coupling is left out, which can move the gradients at and beside Tl and I. In our tests it moved some heavy elements' by next to nothing, and Bi's in Bi₂Se₃ by over half.", "We haven't compared a gradient at Tl with measurement, so the known error doesn't cover it.", "The remaining notes are on the crystal's structure and ground state.", "Without spin–orbit coupling, the gap in r²SCAN+rVV10 of a halide of Tl or Pb is typically about 10% too narrow.", "With spin–orbit coupling a gap in r²SCAN+rVV10 is usually too narrow, so it needn't be nearer the real one than the gap without."], "values": {"sites": {"Rb": {"Vzz_1e21_V_per_m2": 1.02, "asymmetry": 0.0, "isotope": "87Rb", "quadrupole_coupling_size_MHz": 3.28, "highest_NQR_line_MHz": 1.64}, "Tl": {"Vzz_1e21_V_per_m2": -1.51, "asymmetry": 0.0}, "I1": {"Vzz_1e21_V_per_m2": 10.3, "asymmetry": 0.0, "Vzz_axis": "along c (towards a neighbouring Tl)", "isotope": "127I", "quadrupole_coupling_size_MHz": 172, "highest_NQR_line_MHz": 51.5}, "I2": {"Vzz_1e21_V_per_m2": -4.8, "asymmetry": 0.0, "Vzz_axis": "along c (along its bonds to Rb and Tl)", "isotope": "127I", "quadrupole_coupling_size_MHz": 79.8, "highest_NQR_line_MHz": 23.9}}}, "structure": {"cell": {"a": 4.996, "c": 21.206}, "sites": [["Rb", "2a", 0, 0, 0], ["Tl", "4e", 0, 0, 0.3331], ["I", "2b", 0, 0, 0.5], ["I", "4e", 0, 0, 0.1702]], "relaxed_in": "r²SCAN+rVV10", "starting_structure": "a calculated one, made by putting other elements into a structure from the Materials Project or the Crystallography Open Database and relaxing it with the learned potential PET-OMat"}, "ground_state": {"method": "r²SCAN+rVV10", "program": "dft", "energy_above_hull_meV_per_atom": 20, "magnetic_order": "none"}, "notes_on_the_results": {"notes": ["By Löwdin's projections, I1's p orbital along the axis of Vzz holds 1.77 electrons, and the two across it 1.91 each on average; I2's p orbital along the axis of Vzz holds 1.82 electrons, and the two across it 1.76 each on average. These counts move charge from anions to cations, so they compare only between sites with like neighbours, and to about 0.03 electron. In our tests an imbalance of under 0.2 electron followed the gradient poorly."]}, "run_times": {"this_property": ["r²SCAN+rVV10 single point with electric field gradients (6 atoms, 144 k-points): 24 s on 4 vCPUs (Intel Xeon).", "r²SCAN+rVV10 single point (6 atoms, 144 k-points): 23 s on 4 vCPUs (Intel Xeon).", "Together these used 3.1 vCPU-minutes."]}}